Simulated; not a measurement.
{"formula": "La2Ni3PdGe4", "space_group": "P-4m2", "property": "Bader charges", "method": {"name": "r²SCAN, with Bader's analysis of the density", "program": "our DFT code", "known_error": "In our tests on over 100 crystals, our DFT code's and VASP's mean charges of an element differed by 0.01 e in the median, and by about 0.3 e at most, in perchlorates, where our DFT code's match a calculation with all the electrons."}, "notes": ["Sites are numbered by element in the order of the structure's list, and are given only where an element's atoms differ by 0.05 e or more.", "A Bader charge is not an oxidation state: in a salt it's usually smaller, and in an alloy it also counts how the atoms share the space.", "Our own script averages the atoms' charges, and gives any maximum of the density on a bond between two like atoms of a non-metal or metalloid to those atoms.", "Electrons between the atoms, as in an electride, count as an atom's unless the density has a maximum there."], "structure": {"cell": {"a": 4.24, "c": 9.8}, "sites": [["La", "2g", 0, 0.5, 0.2553], ["Ni", "1a", 0, 0, 0], ["Ni", "2g", 0, 0.5, 0.6184], ["Pd", "1b", 0.5, 0.5, 0], ["Ge", "1c", 0.5, 0.5, 0.5], ["Ge", "1d", 0, 0, 0.5], ["Ge", "2g", 0, 0.5, 0.8651]], "relaxed_in": "r²SCAN", "starting_structure": "a calculated one from the Alexandria database"}, "values": {"mean_charges_e": {"La": 1.55, "Ni": -0.41, "Pd": -0.67, "Ge": -0.3}, "charges_of_unlike_sites_e": {"Ni1": -0.24, "Ni2": -0.49, "Ge1": -0.27, "Ge2": -0.27, "Ge3": -0.33}, "mean_basin_volumes_Å3": {"La": 20.6, "Ni": 14.8, "Pd": 19.0, "Ge": 17.9}}, "ground_state": {"method": "r²SCAN", "program": "our DFT code", "energy_above_hull_meV_per_atom": 10, "magnetic_order": "none"}, "run_times": {"this_property": ["Our DFT code, r²SCAN single point with Bader charges (10 atoms, 486 k-points): 1.8 min on 4 vCPUs (AMD EPYC)."]}}